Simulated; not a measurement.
{"formula": "Y5Si4", "space_group": "P2_1/c", "property": "surface energy and work function", "of": {"face": "(0 1 0)", "termination": "half a plane of Y, with 2 Si at 0.25 Å, Si at 0.86 Å, Si at 1.01 Å, Y at 1.28 Å, 3 Y at 1.41 Å, 3 Y at 2.48 Å, Y at 2.61 Å, Si at 2.88 Å, Si at 3.03 Å, 2 Si at 3.64 Å and 2 Y at 3.87 Å beneath it as cut"}, "method": {"name": "r²SCAN on a slab", "program": "dft", "known_error": "In our r²SCAN tests on four faces of Fe and Ni, work functions were 0.25 to 1.0 eV too low, and Fe's mean surface energy matched measurement; other magnets' are untested."}, "notes": ["Those differ slightly, which adds to the error of any difference between the runs, and can by itself fail a check.", "The slab was started in the crystal's magnetic order, and no other was tried at the face.", "The surface stress is rough: in our test on one face of a metal, it went from 0.8 to 1.9 N/m with the mesh and the thickness.", "The cut leaves half of one plane on each side, and a face that ends in a whole plane can have very different values.", "The slab is bare and stoichiometric. A learned potential (PET-OMat) chose its cut and starting positions, from which r²SCAN relaxed it, with its middle held. A reconstruction may have been missed, and no other thickness was tried."], "caution": "The crystal's structure or ground state is in some doubt; see the notes after the results.", "values": {"surface_energy_J_per_m2": 1.4, "work_function_eV": 3.65, "tensile_surface_stress_averaged_over_directions_N_per_m": 0.7, "outer_atoms_move_out_from_slab_middle_A": {"Y": 0.05}}, "structure": {"cell": {"a": 14.674, "b": 7.678, "c": 7.537, "beta": 94.38}, "sites": [["Y", "4e", 0.1018, 0.1791, 0.489], ["Y", "4e", 0.118, 0.6632, 0.6389], ["Y", "4e", 0.2461, 0.0037, 0.8238], ["Y", "4e", 0.3786, 0.6783, 0.6735], ["Y", "4e", 0.3984, 0.1841, 0.5243], ["Si", "4e", 0.0439, 0.5315, 0.2881], ["Si", "4e", 0.2521, 0.1284, 0.2105], ["Si", "4e", 0.2518, 0.6088, 0.9509], ["Si", "4e", 0.4583, 0.5266, 0.3572]], "relaxed_in": "r²SCAN", "starting_structure": "a calculated one from the Materials Project", "slab": {"atoms": 72, "thickness_A": 15.4, "surface_cell": {"a": 7.54, "b": 14.67, "gamma": 85.6}}}, "ground_state": {"method": "r²SCAN", "program": "dft", "energy_above_hull_meV_per_atom": 11, "magnetic_order": "ferromagnetic"}, "notes_on_the_results": {"notes": ["The cut breaks 21.8 Y–Si (2.89 to 3.18 Å), 9.1 Y–Y (3.44 to 3.83 Å) and 2.7 Si–Si (2.43 to 2.57 Å) bonds per nm², for the two new faces together.", "Another cut of this face gives 1.3 J/m².", "The remaining notes are on the crystal's structure and ground state.", "DFT often gives a metal weak moments that the real one lacks, so this one's may not be real."]}, "run_times": {"this_property": ["The learned potential PET-OMat, first guess at the structure, which DFT may not use (36 atoms): 10 s on 4 vCPUs (Intel Xeon).", "The learned potential PET-OMat, screening and relaxations of candidate slabs, 4 runs: from 2.2 min (at most 96 atoms, 1 face) to 4.2 min (at most 177 atoms, 3 faces) on 16 vCPUs (AMD EPYC), summing to 13 min.", "r²SCAN relaxation in a fixed cell, 3 runs (spin-polarised, cell with vacuum): from 96 s (36 atoms, 25 k-points, 5 steps) to 11 min (72 atoms, 15 k-points, 9 steps) on 16 vCPUs (AMD EPYC), summing to 18 min.", "r²SCAN single point, 5 runs (spin-polarised): from 95 s (36 atoms, 64 k-points, cell with vacuum) to 8.8 min (72 atoms, 32 k-points, cell with vacuum) on 16 vCPUs (AMD EPYC), summing to 24 min.", "r²SCAN single point (72 atoms, 32 k-points, spin-polarised, cell with vacuum): 5.5 min on 32 vCPUs (AMD EPYC).", "r²SCAN relaxation in a fixed cell, with its SCF unconverged (72 atoms, 15 k-points, spin-polarised, cell with vacuum): 63 min on 16 vCPUs (AMD EPYC).", "r²SCAN relaxation in a fixed cell (72 atoms, 15 k-points, spin-polarised, cell with vacuum, 8 steps): 4.5 h on 32 vCPUs (Intel Xeon).", "r²SCAN single point (72 atoms, 32 k-points, spin-polarised, cell with vacuum): 49 min on 32 vCPUs (AMD EPYC).", "Together these used 206 vCPU-hours.", "These runs were for 4 cuts of its faces together."]}}